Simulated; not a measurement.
{"formula": "HfZrCu2Ge4", "space_group": "P4mm", "property": "orbital make-up of the electronic states", "method": {"name": "r²SCAN, with Löwdin's projections of the states", "program": "our DFT code", "known_error": "In our tests on 61 crystals, our DFT code and VASP agreed within 0.05 eV on a centre and 1 point on a share nine times in ten, but another choice of orbitals often changes a share by 10 to 60% of itself, and typically moves a centre by 0.1 eV, or by 0.3 for an early metal's d and 0.7 for a metal's p."}, "notes": ["Our DFT code projects the states on free atoms' orbitals, made orthogonal by Löwdin's method, and our own script averages over energy, so counts and shares are approximate.", "A shell's centre is the mean energy of the middle 80% of its filled states, over all its element's atoms, and its marks are the means around their 10% and 90% points. Its count includes its share of the bonds, so a formally empty shell has one too.", "Energies are from the Fermi level, and states are counted down to −12 eV, or −17 for Hf 5d, Zr 4d, Ge 4s and Ge 4p. A shell may have gaps between its marks, so its centre is a mean and needn't be a level. Weight in a distant band can pull a mark far out, and the centre too.", "Densities of states are of both spins, and are converged to about 5%, except beside narrow peaks and in dips. Those at the Fermi level are averaged over about 0.1 eV, so beside a steep edge they take in its tail.", "The rest of the states lies in shells that aren't named, such as most elements' outer s, or in no orbital, as between the atoms. Most metals' empty p shells aren't projected on, so their neighbours' counts and shares take in part of that weight.", "These states are calculated without spin–orbit coupling, which would split Hf 5d."], "structure": {"cell": {"a": 3.777, "c": 9.149}, "sites": [["Hf", "1a", 0, 0, 0], ["Zr", "1b", 0.5, 0.5, 0.4749], ["Cu", "2c", 0.5, 0, 0.7405], ["Ge", "1a", 0, 0, 0.5678], ["Ge", "1b", 0.5, 0.5, 0.9128], ["Ge", "2c", 0.5, 0, 0.2361]], "relaxed_in": "r²SCAN", "starting_structure": "a calculated one from the Open Quantum Materials Database"}, "values": {"filled_shells": {"Hf 5d": {"electrons_per_atom": 3.2, "centre_eV": -2.58, "lower_mark_eV": -7.8, "upper_mark_eV": -0.4}, "Zr 4d": {"electrons_per_atom": 3.2, "centre_eV": -2.25, "lower_mark_eV": -7.0, "upper_mark_eV": -0.4}, "Cu 3d": {"electrons_per_atom": 9.7, "centre_eV": -3.37, "lower_mark_eV": -4.5, "upper_mark_eV": -2.1}, "Ge 4s": {"electrons_per_atom": 1.4, "centre_eV": -8.74, "lower_mark_eV": -11.2, "upper_mark_eV": -3.7}, "Ge 4p": {"electrons_per_atom": 2.9, "centre_eV": -3.21, "lower_mark_eV": -7.3, "upper_mark_eV": -0.8}}, "states_at_the_fermi_level_per_eV_per_atom": 0.39, "mean_states_per_eV_per_atom_in_ranges_from_the_fermi_level": {"−1.5 to 0 eV": 0.54, "−0.3 to 0 eV": 0.46, "0 to 0.3 eV": 0.27, "0 to 1.5 eV": 0.22}, "shares_at_the_fermi_level_percent": {"Ge 4p": 33, "Zr 4d": 25, "Hf 5d": 23, "Cu 3d": 9, "Ge 4s": 3, "the rest": 6}, "states_at_the_fermi_level_per_eV_per_atom_of_its_element": {"Hf 5d": 0.73, "Zr 4d": 0.8, "Cu 3d": 0.14, "Ge 4s": 0.02, "Ge 4p": 0.26}}, "ground_state": {"method": "r²SCAN", "program": "our DFT code", "energy_above_hull_meV_per_atom": 0, "magnetic_order": "none"}, "notes_on_the_results": {"notes": ["Within 1.5 eV of the Fermi level the density of states, per eV and atom and averaged over about 0.1 eV, is highest (0.80) at the lower end of that range. Within 1.5 eV of the Fermi level it is lowest (0.13) at +1.15 eV."]}, "run_times": {"this_property": ["Our DFT code, r²SCAN single point with density of states (8 atoms, 400 k-points, 2,023-point k-mesh for the density of states): 79 s on 4 vCPUs (AMD EPYC)."]}}